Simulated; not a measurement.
{"formula": "LaMgPd2Al", "space_group": "I-4m2", "property": "relaxed structure and formation energy", "method": {"name": "r²SCAN", "program": "dft", "known_error": "On alloys and other crystals with few anions or none in our tests, it missed measured formation enthalpies by 0.05 eV per atom and volumes by 1.5% on average. Its competing phases and elements may have used any of our builds. Put on one zero, their energies agreed within 0.13 meV per atom in nine of ten, but about one magnetic run in fifty ended in another state."}, "notes": ["A learned potential took the relaxation's first steps, and DFT finished it. No distortion of lower symmetry was looked for, except any that an order of spins or orbitals brings, so the crystal may be unstable against one.", "The hull is built from a list of measured and predicted phases of these elements, in the same method. Most of those were relaxed by a learned potential and then loosely by DFT, which in a few left the potential's cell as it was.", "In our tests the cohesive energies of 22 transition metals missed by 0.4 eV per atom on average, and a compound carries its elements' errors in proportion.", "The states at the Fermi level are averaged over about 0.1 eV.", "Our list of phases has no other structure of this formula, so none was compared."], "structure": {"cell": {"a": 4.191, "c": 11.715}, "sites": [["La", "2a", 0, 0, 0], ["Mg", "2c", 0, 0.5, 0.25], ["Pd", "4e", 0, 0, 0.3824], ["Al", "2d", 0, 0.5, 0.75]], "relaxed_in": "r²SCAN", "before_relaxation": {"source": "a calculated one from the Alexandria database", "space_group": "I-4m2", "cell": {"a": 4.233, "c": 11.649}, "sites": [["La", "2a", 0, 0, 0], ["Mg", "2c", 0, 0.5, 0.25], ["Pd", "4e", 0, 0, 0.3822], ["Al", "2d", 0, 0.5, 0.75]]}}, "values": {"formation_energy_eV_per_atom": -0.755, "energy_above_hull_meV_per_atom": 41, "cohesive_energy_eV_per_atom": 4.24, "band_gap_eV": 0.0, "states_at_fermi_level_per_eV_per_atom": 0.52, "unenhanced_sommerfeld_coefficient_mJ_per_K2_per_mol_of_atoms": 1.23, "density_g_per_cm3": 6.51, "volume_Å3_per_atom": 20.57, "magnetic_order": "none", "dimensions_of_bonding": 3, "is_polar": false, "nearest_neighbours_Å": {"Mg–Pd": 2.61, "Pd–Al": 2.61, "La–Pd": 3.27}, "neighbours": {"La": "8 Pd at 3.27 Å, 4 Mg at 3.60 Å and 4 Al at 3.60 Å", "Mg": "4 Pd at 2.61 Å, 4 Al at 2.96 Å and 4 La at 3.60 Å [distorted cuboctahedron]", "Pd": "2 Mg at 2.61 Å, 2 Al at 2.61 Å, 1 Pd at 2.75 Å and 4 La at 3.27 Å", "Al": "4 Pd at 2.61 Å, 4 Mg at 2.96 Å and 4 La at 3.60 Å [distorted cuboctahedron]"}, "lowest_mixture_of_other_formulas": [{"formula": "La3Pd4Al4", "space_group": "Immm", "share_of_atoms": 0.55, "formation_energy_eV_per_atom": -0.875, "structure_is_from": "Alexandria"}, {"formula": "MgPd", "space_group": "Pm-3m", "share_of_atoms": 0.3, "formation_energy_eV_per_atom": -0.717, "structure_is_from": "the Materials Project"}, {"formula": "LaMgPd", "space_group": "P-62m", "share_of_atoms": 0.15, "formation_energy_eV_per_atom": -0.659, "structure_is_from": "the Materials Project"}], "energy_above_that_mixture_meV_per_atom": 41}, "notes_on_the_results": {"notes": ["The formation energy is relative to double hcp La, hcp Mg, fcc Pd (ferromagnetic in r²SCAN, unlike the real metal; the moments lower that metal by about 10 meV per Pd atom) and fcc Al.", "No lower state came from starting with parallel or opposed spins."]}, "run_times": {"relaxation_and_ground_state": ["The learned potential PET-MAD, first guess at the structure, which DFT may not use (5 atoms): 16 s on 4 vCPUs (Intel Xeon).", "r²SCAN single point, 8 runs: from 6 s (5 atoms, 288 k-points, light settings) to 51 s (10 atoms, 144 k-points, spin-polarised, light settings) on 4 vCPUs (Intel Xeon), summing to 2.2 min.", "r²SCAN single point (10 atoms, 144 k-points, spin-polarised, light settings): 13 s on 16 vCPUs (Intel Xeon).", "r²SCAN relaxation (5 atoms, 400 k-points, 5 steps): 20 s on 4 vCPUs (Intel Xeon).", "r²SCAN single point with band energies (5 atoms, 512 k-points, bands at 187 k-points): 24 s on 4 vCPUs (Intel Xeon).", "Together these used 16 vCPU-minutes."]}}